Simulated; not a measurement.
{"formula": "BaCuAs", "space_group": "P2_13", "property": "relaxed structure and formation energy", "method": {"name": "r²SCAN+rVV10", "program": "dft"}, "notes": ["A learned potential took the relaxation's first steps, and DFT finished it. No distortion of lower symmetry was looked for, except any that an order of spins or orbitals brings, so the crystal may be unstable against one.", "The hull is built from a list of measured and predicted phases of these elements, in the same method. Most of those were relaxed by a learned potential and then loosely by DFT, which in a few left the potential's cell as it was.", "In our tests the cohesive energies of 22 transition metals missed by 0.4 eV per atom on average, and a compound carries its elements' errors in proportion.", "The formation energy is relative to bcc Ba, fcc Cu and grey As."], "caution": "Some of these results are doubtful; see the notes after them.", "values": {"formation_energy_eV_per_atom": -0.855, "energy_above_hull_meV_per_atom": 57, "cohesive_energy_eV_per_atom": 4.0, "band_gap_eV": 0.96, "gap_is_direct": false, "least_direct_gap_eV": 1.19, "density_g_per_cm3": 6.19, "volume_Å3_per_atom": 24.64, "magnetic_order": "none", "dimensions_of_bonding": 3, "is_polar": false, "nearest_neighbours_Å": {"Cu–As": 2.42, "Ba–As": 3.26}, "neighbours": {"Ba": "4 As (3 at 3.26 and 1 at 3.27 Å) and 1 Cu at 3.28 Å [BaAs₄, all to one side, with angles of 80 and 117°; 3 more As at 4.06 Å]", "Cu": "3 As at 2.42 Å [CuAs₃ trigonal plane]", "As": "3 Cu at 2.42 Å and 4 Ba (3 at 3.26 and 1 at 3.27 Å)"}, "lowest_mixture_of_other_formulas": [{"formula": "Ba5As4", "space_group": "Cmce", "share_of_atoms": 0.375, "formation_energy_eV_per_atom": -1.375, "structure_is_by_analogy": true}, {"formula": "Cu", "share_of_atoms": 0.333}, {"formula": "Ba3As4", "space_group": "Fdd2", "share_of_atoms": 0.292, "formation_energy_eV_per_atom": -1.213, "structure_is_by_analogy": true}], "energy_above_that_mixture_meV_per_atom": 14}, "structure": {"cell": {"a": 6.662}, "sites": [["Ba", "4a", 0.1089, 0.1089, 0.1089], ["Cu", "4a", 0.393, 0.393, 0.393], ["As", "4a", 0.8255, 0.8255, 0.8255]], "relaxed_in": "r²SCAN+rVV10", "before_relaxation": {"source": "a calculated one from the Alexandria database", "space_group": "P2_13", "cell": {"a": 6.775}, "sites": [["Ba", "4a", 0.1033, 0.1033, 0.1033], ["Cu", "4a", 0.3931, 0.3931, 0.3931], ["As", "4a", 0.824, 0.824, 0.824]]}}, "notes_on_the_results": {"notes": ["Through its 4 As, Ba shares edges with 3 Cu, and corners with 12 Ba (Ba–As–Ba 78 to 134°) and 6 Cu. Through its 3 As, Cu shares edges with 3 Ba, and corners with 6 Ba and 6 Cu (Cu–As–Cu 116°).", "The crystal lies 57 meV per atom above another structure of this formula, one from the Materials Project in space group P6_3/mmc. That structure has a formation energy of −0.912 eV per atom and 24.7 Å³ per atom, and is listed with 6 atoms in its primitive cell. On its own mesh of k-points, that structure's gap is zero in r²SCAN+rVV10. The Materials Project or the COD lists a sample in that space group.", "No moments survive from a start with parallel spins.", "The band gap is indirect, from M to a point near k = (0.44, 0, 0). The least direct gap lies at a point near k = (0.44, 0.06, 0). Here k is in the reciprocal axes of the conventional cell.", "At its size, the gap in r²SCAN+rVV10 is typically 20 to 40% too narrow, by our tests, and can be under half the real one."], "on_the_method": {"known_error": "On compounds with a large volume per atom in our tests, it missed measured formation enthalpies by 0.06 eV per atom and volumes by 1.7% on average. Its competing phases and elements may have used any of our builds. Put on one zero, their energies agreed within 0.13 meV per atom in nine of ten, but about one magnetic run in fifty ended in another state."}}, "run_times": {"relaxation_and_ground_state": ["The learned potential PET-MAD, first guess at the structure, which DFT may not use (12 atoms): 8 s on 4 vCPUs (AMD EPYC).", "r²SCAN+rVV10 single point, 2 runs (12 atoms): 14 s (32 k-points, spin-polarised) and 20 s (128 k-points) on 4 vCPUs (Intel Xeon).", "r²SCAN+rVV10 relaxation (12 atoms, 54 k-points, 5 steps): 21 s on 4 vCPUs (Intel Xeon).", "r²SCAN+rVV10 single point with band energies, 2 runs (12 atoms, 5×5×5 k-mesh): 7 s (bands at 35 k-points) and 8 s (bands at 31 k-points) on 16 vCPUs (Intel Xeon).", "r²SCAN+rVV10 single point with band energies (12 atoms, 5×5×5 k-mesh, bands at 22 k-points): 28 s on 4 vCPUs (Intel Xeon).", "Together these used 10 vCPU-minutes."]}}